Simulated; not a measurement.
{"series": "Ions by the loss of H from Nb(O)Hₙ, in the gas", "what_changes": "the number of H ligands, n", "about": "These values are gathered from the members' own records, and the series may have further members that aren't given here. A pair of members is compared in the methods that have both. The methods disagree on it if two put it in opposite orders, each by more than any stated margin, and it's otherwise too close to tell if one is within that margin. Signs are counted likewise. A percentage is null where the mean size is within the margin. Agreement between methods doesn't show that they're right.", "quantities": [{"quantity": "the threshold at 0 K of dissociative attachment, with the electron on what is lost, in eV", "methods_and_checks": ["A threshold is the least energy that an electron has to bring for the parts at rest, with no barrier or resonance calculated, and a negative one means that the step gives out energy. Single points in PySCF, in a triple-zeta basis with diffuse functions (quadruple zeta for CCSD(T)), on ωB97X-D3(BJ) structures, with a shared spin–orbit shift and, unless the value is vertical, zero-point energy. A member may never have been made. Each ion has the lowest form that any start reached. Other isomers weren't searched for, and may lie lower. Thresholds of attachment aren't checked against measurements."], "members": [{"member": "e⁻ + Nb(O)H → NbO + H⁻", "ωB97M-V": 2.02, "PBE0-D3(BJ)": 2.0, "r²SCAN-D4": 1.99, "B2GP-PLYP-D3(BJ)": 2.15, "CCSD(T)": 1.98}, {"member": "e⁻ + Nb(O)H2 → Nb(O)H + H⁻", "ωB97M-V": 2.15, "PBE0-D3(BJ)": 2.18, "r²SCAN-D4": 2.18, "B2GP-PLYP-D3(BJ)": 2.33, "CCSD(T)": 2.2}, {"member": "e⁻ + Nb(O)H3 → Nb(O)H2 + H⁻", "ωB97M-V": 2.13, "PBE0-D3(BJ)": 2.21, "r²SCAN-D4": 2.2, "B2GP-PLYP-D3(BJ)": 2.37, "CCSD(T)": 2.23}], "agreement": {"margin": 0.05, "all methods": {"on_each_member's_sign": {"agree": 3, "disagree": 0}, "on_each_pair's_order": {"agree": 2, "disagree": 0, "too_close_to_tell": 1}}, "PBE0-D3(BJ) against ωB97M-V": {"on_each_member's_sign": {"agree": 3, "disagree": 0}, "on_each_pair's_order": {"agree": 2, "disagree": 0, "too_close_to_tell": 1}, "mean_difference": 0.03, "mean_absolute_difference_as_percent_of_the_mean_size": 2.1, "mean_absolute_difference_in_changes_between_members_as_percent_of_their_mean_size": 76.9}, "r²SCAN-D4 against ωB97M-V": {"on_each_member's_sign": {"agree": 3, "disagree": 0}, "on_each_pair's_order": {"agree": 2, "disagree": 0, "too_close_to_tell": 1}, "mean_difference": 0.0233, "mean_absolute_difference_as_percent_of_the_mean_size": 2.1, "mean_absolute_difference_in_changes_between_members_as_percent_of_their_mean_size": 76.9}, "B2GP-PLYP-D3(BJ) against ωB97M-V": {"on_each_member's_sign": {"agree": 3, "disagree": 0}, "on_each_pair's_order": {"agree": 2, "disagree": 0, "too_close_to_tell": 1}, "mean_difference": 0.183, "mean_absolute_difference_as_percent_of_the_mean_size": 8.7, "mean_absolute_difference_in_changes_between_members_as_percent_of_their_mean_size": 84.6}, "CCSD(T) against ωB97M-V": {"on_each_member's_sign": {"agree": 3, "disagree": 0}, "on_each_pair's_order": {"agree": 2, "disagree": 0, "too_close_to_tell": 1}, "mean_difference": 0.0367, "mean_absolute_difference_as_percent_of_the_mean_size": 3.0, "mean_absolute_difference_in_changes_between_members_as_percent_of_their_mean_size": 107.7}}}, {"quantity": "the threshold at 0 K of dissociative ionisation, in eV", "methods_and_checks": ["A threshold is the least energy that an electron has to bring for the parts at rest, with no barrier or resonance calculated, and a negative one means that the step gives out energy. Single points in PySCF, in a triple-zeta basis with diffuse functions (quadruple zeta for CCSD(T)), on ωB97X-D3(BJ) structures, with a shared spin–orbit shift and, unless the value is vertical, zero-point energy. A member may never have been made. Each ion has the lowest form that any start reached. Other isomers weren't searched for, and may lie lower. The check that follows covers only the members that are marked as within it. On 16 measured thresholds of dissociative ionisation (of halomethanes, three hydrides and three carbonyls), ωB97M-V is off by a mean of 0.25 eV (2.1%), which passes the limit of 3% that was set beforehand, as do its trends."], "members": [{"member": "e⁻ + Nb(O)H → NbO⁺ + H + 2 e⁻", "ωB97M-V": 9.76, "PBE0-D3(BJ)": 9.84, "r²SCAN-D4": 10.14, "B2GP-PLYP-D3(BJ)": 9.77, "CCSD(T)": 9.89}, {"member": "e⁻ + Nb(O)H2 → Nb(O)H⁺ + H + 2 e⁻", "ωB97M-V": 10.45, "PBE0-D3(BJ)": 10.42, "r²SCAN-D4": 10.54, "B2GP-PLYP-D3(BJ)": 10.36, "CCSD(T)": 10.47}, {"member": "e⁻ + Nb(O)H3 → Nb(O)H2⁺ (rearranged) + H + 2 e⁻", "note": "Nb(O)H2⁺ has 1 new H–H contact at a bonding distance (0.78 Å). So this value isn't comparable with an intact ion's. The singlet of Nb(O)H2⁺ lies too close to its triplet to be sure of its spin.", "ωB97M-V": 10.74, "PBE0-D3(BJ)": 10.65, "r²SCAN-D4": 10.89, "B2GP-PLYP-D3(BJ)": 10.69, "CCSD(T)": 10.85}], "agreement": {"margin": 0.05, "all methods": {"on_each_member's_sign": {"agree": 3, "disagree": 0}, "on_each_pair's_order": {"agree": 3, "disagree": 0}}, "PBE0-D3(BJ) against ωB97M-V": {"on_each_member's_sign": {"agree": 3, "disagree": 0}, "on_each_pair's_order": {"agree": 3, "disagree": 0}, "mean_difference": -0.0133, "mean_absolute_difference_as_percent_of_the_mean_size": 0.6, "mean_absolute_difference_in_changes_between_members_as_percent_of_their_mean_size": 17.3}, "r²SCAN-D4 against ωB97M-V": {"on_each_member's_sign": {"agree": 3, "disagree": 0}, "on_each_pair's_order": {"agree": 3, "disagree": 0}, "mean_difference": 0.207, "mean_absolute_difference_as_percent_of_the_mean_size": 2.0, "mean_absolute_difference_in_changes_between_members_as_percent_of_their_mean_size": 29.6}, "B2GP-PLYP-D3(BJ) against ωB97M-V": {"on_each_member's_sign": {"agree": 3, "disagree": 0}, "on_each_pair's_order": {"agree": 3, "disagree": 0}, "mean_difference": -0.0433, "mean_absolute_difference_as_percent_of_the_mean_size": 0.5, "mean_absolute_difference_in_changes_between_members_as_percent_of_their_mean_size": 10.2}, "CCSD(T) against ωB97M-V": {"on_each_member's_sign": {"agree": 3, "disagree": 0}, "on_each_pair's_order": {"agree": 3, "disagree": 0}, "mean_difference": 0.0867, "mean_absolute_difference_as_percent_of_the_mean_size": 0.8, "mean_absolute_difference_in_changes_between_members_as_percent_of_their_mean_size": 11.2}}}, {"quantity": "the threshold at 0 K of dissociative attachment, with the electron on what remains, in eV", "methods_and_checks": ["A threshold is the least energy that an electron has to bring for the parts at rest, with no barrier or resonance calculated, and a negative one means that the step gives out energy. Single points in PySCF, in a triple-zeta basis with diffuse functions (quadruple zeta for CCSD(T)), on ωB97X-D3(BJ) structures, with a shared spin–orbit shift and, unless the value is vertical, zero-point energy. A member may never have been made. Each ion has the lowest form that any start reached. Other isomers weren't searched for, and may lie lower. Thresholds of attachment aren't checked against measurements."], "members": [{"member": "e⁻ + Nb(O)H → NbO⁻ + H", "note": "In the reference determinant of B2GP-PLYP-D3(BJ), NbO⁻ is a mixture of spins (⟨S²⟩ is 2.24, against 2.00 for a pure triplet), which makes B2GP-PLYP-D3(BJ) less sure.", "ωB97M-V": 1.62, "PBE0-D3(BJ)": 1.65, "r²SCAN-D4": 1.8, "B2GP-PLYP-D3(BJ)": 1.63, "CCSD(T)": 1.44}, {"member": "e⁻ + Nb(O)H2 → Nb(O)H⁻ + H", "note": "The doublet of Nb(O)H⁻ lies too close to its quartet to be sure of its spin.", "ωB97M-V": 1.84, "PBE0-D3(BJ)": 1.66, "r²SCAN-D4": 1.77, "B2GP-PLYP-D3(BJ)": 1.88, "CCSD(T)": 1.82}, {"member": "e⁻ + Nb(O)H3 → Nb(O)H2⁻ + H", "ωB97M-V": 1.37, "PBE0-D3(BJ)": 1.29, "r²SCAN-D4": 1.43, "B2GP-PLYP-D3(BJ)": 1.5, "CCSD(T)": 1.47}], "agreement": {"margin": 0.05, "all methods": {"on_each_member's_sign": {"agree": 3, "disagree": 0}, "on_each_pair's_order": {"agree": 1, "disagree": 0, "too_close_to_tell": 2}}, "PBE0-D3(BJ) against ωB97M-V": {"on_each_member's_sign": {"agree": 3, "disagree": 0}, "on_each_pair's_order": {"agree": 2, "disagree": 0, "too_close_to_tell": 1}, "mean_difference": -0.0767, "mean_absolute_difference_as_percent_of_the_mean_size": 6.0, "mean_absolute_difference_in_changes_between_members_as_percent_of_their_mean_size": 44.7}, "r²SCAN-D4 against ωB97M-V": {"on_each_member's_sign": {"agree": 3, "disagree": 0}, "on_each_pair's_order": {"agree": 2, "disagree": 0, "too_close_to_tell": 1}, "mean_difference": 0.0567, "mean_absolute_difference_as_percent_of_the_mean_size": 6.4, "mean_absolute_difference_in_changes_between_members_as_percent_of_their_mean_size": 53.2}, "B2GP-PLYP-D3(BJ) against ωB97M-V": {"on_each_member's_sign": {"agree": 3, "disagree": 0}, "on_each_pair's_order": {"agree": 3, "disagree": 0}, "mean_difference": 0.06, "mean_absolute_difference_as_percent_of_the_mean_size": 3.7, "mean_absolute_difference_in_changes_between_members_as_percent_of_their_mean_size": 25.5}, "CCSD(T) against ωB97M-V": {"on_each_member's_sign": {"agree": 3, "disagree": 0}, "on_each_pair's_order": {"agree": 2, "disagree": 0, "too_close_to_tell": 1}, "mean_difference": -0.0333, "mean_absolute_difference_as_percent_of_the_mean_size": 6.2, "mean_absolute_difference_in_changes_between_members_as_percent_of_their_mean_size": 59.6}}}]}